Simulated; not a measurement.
{"series": "The resistivity of foreign atoms between the sites of Al6Re", "what_changes": "the foreign element", "about": "These values are gathered from the members' own records, and the series may have further members that aren't given here. A pair of members is compared in the methods that have both. The methods disagree on it if two put it in opposite orders, each by more than any stated margin, and it's otherwise too close to tell if one is within that margin. Signs are counted likewise. A percentage is null where the mean size is within the margin. Agreement between methods doesn't show that they're right.", "quantities": [{"quantity": "the added resistivity in the dilute limit, in µΩ·cm per at.%, as a mean over directions", "methods_and_checks": ["The cold residual resistivity of a lone relaxed defect, by plane-wave PAW DFT, with no spin–orbit coupling. This method passed its lab check on elemental metals. The main method differed from the measured residual resistivities of 67 solutes and vacancies, in 12 elemental metals, by 30% on average, where our limit for passing is 35%. The 6 vacancies were off by a factor of 1.6 on average (5 too high), and the 12 solutes in cobalt by a factor of 1.6 on average (11 too low). The worst was a magnetic solute, too low by a factor of 4.9 in r²SCAN, but within a quarter in three other functionals. The main method differed from 6 less certain values, among them Ru's only two, by a factor of 2.3 on average. We found no measurement for Rh, Ir or a compound."], "members": [{"member": "C", "note": "Defects add very much in this crystal, as they do in semimetals. The value is only the slope at vanishing concentration, with the pure, cold crystal's Fermi level. A whole at.% would shift and blur the bands, and may add far less, as it may at room temperature. A host atom has moved 0.81 Å from its site, so the name says only how the defect began, and the method is less reliable for it.", "r²SCAN": 97.0, "PBEsol": 101.0, "RPBE": 104.0, "LAK": 95.1}, {"member": "N", "note": "Defects add very much in this crystal, as they do in semimetals. The value is only the slope at vanishing concentration, with the pure, cold crystal's Fermi level. A whole at.% would shift and blur the bands, and may add far less, as it may at room temperature.", "r²SCAN": 45.3, "PBEsol": 44.9, "RPBE": 46.1, "LAK": 45.9}, {"member": "O", "note": "Defects add very much in this crystal, as they do in semimetals. The value is only the slope at vanishing concentration, with the pure, cold crystal's Fermi level. A whole at.% would shift and blur the bands, and may add far less, as it may at room temperature.", "r²SCAN": 19.2, "PBEsol": 19.4, "RPBE": 19.8, "LAK": 18.2}, {"member": "Cl", "note": "Defects add very much in this crystal, as they do in semimetals. The value is only the slope at vanishing concentration, with the pure, cold crystal's Fermi level. A whole at.% would shift and blur the bands, and may add far less, as it may at room temperature. A host atom has moved 0.85 Å from its site, so the name says only how the defect began, and the method is less reliable for it.", "r²SCAN": 44.1, "PBEsol": 45.4, "RPBE": 46.5, "LAK": 42.4}], "agreement": {"margin": 0.1, "all methods": {"on_each_member's_sign": {"agree": 4, "disagree": 0}, "on_each_pair's_order": {"agree": 5, "disagree": 1}}, "PBEsol against r²SCAN": {"on_each_member's_sign": {"agree": 4, "disagree": 0}, "on_each_pair's_order": {"agree": 5, "disagree": 1}, "mean_difference": 1.27, "mean_absolute_difference_as_percent_of_the_mean_size": 2.9, "mean_absolute_difference_in_changes_between_members_as_percent_of_their_mean_size": 6.1}, "RPBE against r²SCAN": {"on_each_member's_sign": {"agree": 4, "disagree": 0}, "on_each_pair's_order": {"agree": 5, "disagree": 1}, "mean_difference": 2.7, "mean_absolute_difference_as_percent_of_the_mean_size": 5.3, "mean_absolute_difference_in_changes_between_members_as_percent_of_their_mean_size": 8.9}, "LAK against r²SCAN": {"on_each_member's_sign": {"agree": 4, "disagree": 0}, "on_each_pair's_order": {"agree": 6, "disagree": 0}, "mean_difference": -1.0, "mean_absolute_difference_as_percent_of_the_mean_size": 2.5, "mean_absolute_difference_in_changes_between_members_as_percent_of_their_mean_size": 3.5}}}]}